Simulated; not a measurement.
{"formula": "Sc2Zr2N3", "space_group": "C2/m", "property": "phonon-limited electrical resistivity", "method": {"name": "Harmonic phonons and their coupling to the electrons by linear response in r²SCAN, without spin–orbit coupling, and then the Boltzmann equation, whose result our own script scales to the converged plasma energy", "program": "dft", "known_error": "In our tests it gave 0.35 to 1.6 times the measured resistivities of 37 compounds, and typically 0.85 times."}, "notes": ["The mesh of phonons stands for a supercell 11 Å wide. The electrons' smearing of 0.4 eV, with which the phonons were calculated, can hide a weak charge-density wave. For the sums over the Fermi surface, the phonons and their coupling were interpolated onto a much denser mesh.", "The resistivity that is given without an axis is the inverse of the conductivity's mean over directions, the mean free path is a mean too, and the plasma energy a root mean square.", "The wire is a square one along the best of three directions at right angles, whose walls scatter every electron diffusely. Wires in other directions may differ: in our two tests on cubic metals, they gave up to 7% more in NiAl, and about twice as much in ReO₃.", "In our tests on 20 superconductors, λ in r²SCAN was typically 1.5 times the value inferred from experiment."], "caution": "Some of these results are doubtful; see the notes after them.", "structure": {"cell": {"a": 10.711, "b": 3.237, "c": 5.571, "beta": 101.11}, "sites": [["Sc", "4i", 0.3734, 0, 0.1184], ["Zr", "4i", 0.1334, 0, 0.3643], ["N", "2a", 0, 0, 0], ["N", "4i", 0.2491, 0, 0.7554]], "relaxed_in": "r²SCAN", "starting_structure": "a calculated one from the Alexandria database"}, "values": {"resistivity_300K_microohm_cm": 39, "principal_resistivity_300K_microohm_cm": [34, 39, 47], "directions_of_principal_resistivity": ["at 42° to c", "along b", "at 31° to a"], "resistivity_rise_300K_percent_per_K": 0.44, "resistivity_77K_microohm_cm": 3.0, "resistivity_of_8nm_wire_along_best_of_three_axes_300K_microohm_cm": 63, "current_weighted_mean_free_path_300K_nm": 6.2, "drude_lifetime_300K_fs": 14, "electronic_thermal_conductivity_by_wiedemann_franz_300K_W_per_m_K": 19, "plasma_energy_eV": 3.0, "principal_plasma_energy_eV": [2.8, 3.0, 3.2], "directions_of_principal_plasma_energy": ["at 31° to a", "along b", "at 42° to c"], "root_mean_square_fermi_speed_1e6_m_per_s": 0.4, "states_of_both_spins_at_fermi_level_per_eV_per_atom": 0.3, "electron_phonon_coupling_lambda": 0.32, "transport_electron_phonon_coupling": 0.32, "phonon_energy_below_which_half_of_the_transport_coupling_lies_meV": 31, "phonon_energy_below_which_half_of_the_resistivity_at_77K_lies_meV": 21}, "ground_state": {"method": "r²SCAN", "program": "dft", "energy_above_hull_meV_per_atom": 77, "magnetic_order": "none"}, "notes_on_the_results": {"notes": ["The density of states is averaged over much less than 0.1 eV, and a mean over that range differs from it.", "In μΩ cm, the resistivity is 1207 times the transport coupling, λ_tr, over the square of the plasma energy in eV, times 0.84 for how fully 300 K excites the phonons, and times 1.10 for the rest: the current favours the states that scatter least, and the bands change within kT of the Fermi level. The rise with temperature and the value at 77 K are by Ziman's formula, which at 77 K lay 10 to 80% above the full Boltzmann equation in our tests.", "The mean free path isn't scaled to the converged plasma energy, and its convergence with the mesh for the Fermi surface wasn't checked. With an eighth of the points on the mesh for the Fermi surface, the resistivity comes out within 1%, and the wire's differs by under 1%. The density of states on the mesh for the Fermi surface is 6% below the converged one, so λ is probably about as much too low. The figure that is given for the states at the Fermi level is the converged one, and not the mesh's. There were 2 runs, in which the phonons' mesh, the k-points and the Fermi surface's mesh stood for supercells of the following widths. At 11, 33 and 89 Å, the Fermi surface wasn't well resolved, and λ was 0.31. The run at 11, 33 and 133 Å gave this result. The phonons' own mesh wasn't refined. At q = (0, 0, 0.5), q = (0.5, 0.5, 0) and q = (1, 0, −0.5) in the reciprocal axes of the cell that is given, where a distortion would double the primitive cell, the phonons are merely interpolated, so an instability there could be missed."]}, "run_times": {"this_property": ["r²SCAN single point (7 atoms, 96 k-points): 5 s on 4 vCPUs (Intel Xeon 6975P-C).", "r²SCAN single point (7 atoms, 972 k-points): 14 s on 16 vCPUs (Intel Xeon).", "r²SCAN relaxation (7 atoms, 432 k-points, 2 steps): 10 s on 4 vCPUs (Intel Xeon 6975P-C).", "r²SCAN DFPT electron–phonon coupling with its ground state, Boltzmann resistivity and Eliashberg equations, 2 runs (7 atoms, 324 k-points, 12-point q-mesh): 31 min (6,144-point fine k- and q-mesh) and 35 min (20,736-point fine k- and q-mesh) on 60 vCPUs (AMD EPYC).", "Together these used 66 vCPU-hours."]}}